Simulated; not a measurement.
{"formula": "Cr4TiSe8", "space_group": "P-3m1", "property": "band gap", "method": {"name": "HSE06, without phonons or spin–orbit coupling", "program": "dft", "known_error": "In our tests HSE06 left no gap in two magnets that are measured to have one of about 1 eV or more."}, "notes": ["The calculation keeps the crystal's symmetry, so it could miss a gap that needs orbitals or charges to order, or atoms to pair.", "The remaining notes are on the crystal's structure and ground state.", "r²SCAN can give a metal moments that are too large, or that the real one lacks, and can choose the wrong order."], "caution": "The crystal's structure or ground state is in some doubt; see the notes after the results.", "structure": {"cell": {"a": 7.225, "c": 5.981}, "sites": [["Cr", "1a", 0, 0, 0], ["Cr", "3f", 0.5, 0, 0.5], ["Ti", "1b", 0, 0, 0.5], ["Se", "2d", "1/3", "2/3", 0.2754], ["Se", "6i", 0.1675, 0.8325, 0.75]], "relaxed_in": "r²SCAN", "starting_structure": "a calculated one, made by putting other elements into a structure from the Materials Project or the Crystallography Open Database and relaxing it with the learned potential PET-OMat"}, "values": {"band_gap_eV": 0.0}, "ground_state": {"method": "r²SCAN", "program": "dft", "energy_above_hull_meV_per_atom": 46, "band_gap_eV": 0.0, "magnetic_order": "ferromagnetic", "kind_of_order_is_decided_in_this_method": false}, "notes_on_the_results": {"notes": ["The valence and conduction bands overlap, by at least 0.10 eV.", "It isn't counted as a half-metal in HSE06: the minority spin has a gap of 0.21 eV, but the Fermi level lies at or beyond its upper edge.", "The remaining notes are on the crystal's structure and ground state.", "The magnetic order is undecided, since the lowest states are too close to rank with confidence.", "The ground state's bands, in r²SCAN, touch or overlap only slightly, and that functional can close a real gap."]}, "run_times": {"this_property": ["HSE06 single point with band energies (13 atoms, 80 k-points, bands at 11 k-points, spin-polarised): 9.7 min on 16 vCPUs (AMD EPYC).", "HSE06 single point with band energies (13 atoms, 80 k-points, bands at 11 k-points, spin-polarised): 10 min on 32 vCPUs (AMD EPYC).", "PBEsol+U single point, 6 runs (13 atoms, 12 k-points, spin-polarised): 9 to 24 s each on 4 vCPUs (AMD EPYC), summing to 95 s.", "PBEsol+U search for the lowest filling of the orbitals (13 atoms, 12 k-points, spin-polarised, light settings): 2.9 min on 4 vCPUs (AMD EPYC).", "Together these used 8.4 vCPU-hours."]}}